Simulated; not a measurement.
{"formula": "Er2CdS4", "space_group": "Fd-3m", "property": "relaxed structure and ground state", "method": {"name": "PBE0", "program": "our DFT code", "in_general": "The crystal is relaxed with density functional theory in our DFT code, a plane-wave PAW code, using PBE0, a hybrid functional with a quarter of exact exchange, with spin. DFT starts from a learned potential's guess (PET-MAD or PET-OMat) where that lies near the starting structure, and from the starting structure too where the guess goes far. A few collinear magnetic orders are tried wherever a moment survives, and the relaxation keeps the starting symmetry unless such an order lowers it. All this is at 0 K, for perfectly ordered crystals, without zero-point energy, spin–orbit coupling, a Hubbard U or long-range dispersion forces. Here r²SCAN relaxes each crystal first and searches its magnetic orders. PBE0 then relaxes it again on a coarser k-mesh, and its energy is corrected to the usual mesh by the change that r²SCAN shows between the two. In HSE06, where we tested it, that leaves an error of about 2 meV per atom in an insulator, and up to 20 in a metal. Where both functionals give a crystal no moments and a gap of over 0.15 eV, and r²SCAN shows that the coarser mesh displaces its structure, that is corrected in the same way.", "caveats": ["Holding 4f in the core can leave false steps in formation energy against La and Lu, which keep it in the valence. We haven't measured them in PBE0. A frozen 4f shell overstates the lanthanides' contraction. In our r²SCAN tests against measured cells, insulators' volumes were typically 2% too large with Pr or Nd and 1 to 2% too small with Dy to Tm, against 0.5% too large with Y, La or Lu.", "Our PAW files hold the 4f electrons of Er in the core, as those of a trivalent ion, so its 4f moments and levels are left out unless a method treats that shell by name."]}, "notes": ["Er is calculated as trivalent, with its 4f electrons held in the core, so their moment and levels are left out. Its PAW file is pslibrary's, regenerated by Quantum ESPRESSO 7.5's atomic code with an added f projector that was set by agreement with VASP.", "Holding 4f in the core can leave false steps in formation energy against La and Lu, which keep it in the valence. We haven't measured them in PBE0. A frozen 4f shell overstates the lanthanides' contraction. In our r²SCAN tests against measured cells, insulators' volumes were typically 2% too large with Pr or Nd and 1 to 2% too small with Dy to Tm, against 0.5% too large with Y, La or Lu."], "structure": {"origin_choice": 2, "cell": {"a": 11.155}, "sites": [["Er", "16c", 0, 0, 0], ["Cd", "8b", 0.375, 0.375, 0.375], ["S", "32e", 0.2425, 0.2425, 0.2425]], "relaxed_in": "PBE0", "starting_structure": "a measured one from the Crystallography Open Database", "before_relaxation": {"space_group": "Fd-3m", "origin_choice": 2, "cell": {"a": 11.1}, "sites": [["Er", "16c", 0, 0, 0], ["Cd", "8b", 0.375, 0.375, 0.375], ["S", "32e", 0.2409, 0.2409, 0.2409]]}}, "values": {"volume_Å3_per_atom": 24.78, "density_g_per_cm3": 5.51, "band_gap_eV": 2.78, "least_direct_gap_eV": 2.78, "magnetic_order_without_4f_moments": "none"}, "measured": ["Measured at an unlisted temperature: a = 11.100 Å (Tomas et al., Materials Research Bulletin 13, 857, 1978; COD 1525393). The relaxed volume is 1.5% larger. In the measured cell, the relaxed fractional coordinates put every atom within 0.04 Å of its measured place."], "notes_on_the_results": {"notes": ["Relaxed Er₂CdS₄: space group Fd-3m, 14 atoms in the primitive cell, 24.78 Å³ per atom, 5.51 g/cm³", "Neighbours: Er has 6 S at 2.71 Å [ErS₆ octahedron, angles 86 to 94°]. Cd has 4 S at 2.56 Å [CdS₄ tetrahedron]. S has 1 Cd at 2.56 Å and 3 Er at 2.71 Å. The shortest Er–Er distance is 3.94 Å.", "Formation energy: −1.916 eV per atom, from hcp Er (space group P6_3/mmc), hcp Cd (space group P6_3/mmc) and orthorhombic S₈ (space group Fddd).", "Magnetism: no moments. Er's 4f moment is left out, since its 4f electrons are held in the core.", "r²SCAN had relaxed the crystal to 24.78 Å³ per atom.", "Band gap (PBE0): 2.78 eV, direct, at Γ. On this structure r²SCAN's gap is 1.58 eV, and direct."]}, "run_times": {"this_calculation": ["Our DFT code, r²SCAN single point, 4 runs (14 atoms): from 9 s (16 k-points) to 27 s (3×3×3 k-mesh, spin-polarised) on 4 vCPUs (Intel Xeon), summing to 62 s.", "Our DFT code, r²SCAN relaxation (14 atoms, 3×3×3 k-mesh, 5 steps): 19 s on 4 vCPUs (Intel Xeon).", "Our DFT code, PBE0 relaxation (14 atoms, 16 k-points, 2 steps): 2.4 min on 16 vCPUs (Intel Xeon).", "Our DFT code, r²SCAN single point with band energies, 2 runs (14 atoms, 3×3×3 k-mesh): 16 s (bands at 20 k-points) and 26 s (bands at 2 k-points) on 4 vCPUs (Intel Xeon).", "Our DFT code, PBE0 single point (14 atoms, 3×3×3 k-mesh): 15 s on 16 vCPUs (AMD EPYC).", "Together these used 50 vCPU-minutes."]}}